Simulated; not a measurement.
{"material": "Pm-3m NbIr₃(111) on P6₃/mmc Cr₂AlC(0001)", "family": "joints between two conductors", "design": {"substrate": "Cr2AlC", "film": "NbIr3", "fit": 1}, "method": "One abrupt interface between two stoichiometric slabs in vacuum, at 0 K, with the film strained to the substrate. Indices are on the axes of each space group's standard setting. Each crystal was relaxed beforehand in r²SCAN+rVV10 in VASP. The learned potential PET-MAD ranked its faces and endings, and with D3 chose the arrangement, and but for magnetic metals and some other magnets set the film's thinning and inner displacements and each slab's far face, which DFT holds as they are. r²SCAN+rVV10 in our DFT code (PAW, 480 eV, dipole correction) relaxed up to 6 Å on each side of the interface, and the same atoms of each slab alone, for up to three pairs of endings. The values are those of the pair with the highest work of separation less the cost of its two cuts, which is the potential's less what the bare slabs gain in DFT.", "check_against_measurements": {"summary": "The works were compared with published values for 30 pairs. The 6 pairs of solid elements, whose values rest on estimated surface energies, were 0.27 J/m² off (root mean square), but the 24 of a metal on a carbide, nitride or boride, mostly measured as liquid drops and then raised by 28% (the median by which the solid metals' calculated surface energies exceed their liquids' measured surface tensions), were 1.3 J/m² too high on average, and their differences hardly beat predicting none (1.15 against 1.26 J/m²). The work functions of 41 faces, nearly all of elements, were 0.31 eV off, and 0.11 eV too low on average. Works between other compounds, and the distance, are unchecked. About a fifth of the library was added after this comparison: most of its magnets, ordered alloys and semimetals, every crystal of over 24 atoms, and those with Pr, Nd or a noble gas.", "properties": {"work of separation": {"bar": "missed, with an error in a change of 1.18 J/m², against a bar of 0.45 and 1.44 for predicting no change", "least_change_taken_as_resolved": "1.45 J/m²"}, "contact potential": {"bar": "missed, with an error in a change of 0.41 eV, against a bar of 0.30 and 0.82 for predicting no change", "least_change_taken_as_resolved": "0.45 eV"}}}, "warnings": ["Cr₂AlC is taken to have no magnetic order, and so has no spin here, whether or not r²SCAN would give it a moment.", "Nothing tests how far the two crystals would react in time, or whether this interface could be grown. Other faces, endings or oxygen contents can give very different values."], "substrate": {"formula": "Cr2AlC", "space_group": "P6_3/mmc", "lattice_lengths_A": [2.824, 2.824, 12.603], "face": "(0001)", "cells_in_the_ending": 1, "outer_planes_before_relaxing": "Cr, C at 1.1 Å, Cr at 2.1 Å", "on_the_relaxed_bare_face": "each element's outermost atom lies at a depth of 0.0 Å for Cr, 1.0 Å for C and 4.2 Å for Al", "bare_work_function_eV": 4.72}, "film": {"formula": "NbIr3", "space_group": "Pm-3m", "lattice_lengths_A": [3.888, 3.888, 3.888], "face": "(111)", "cells_in_the_ending": 1, "outer_planes_before_relaxing": "NbIr₃, NbIr₃ at 2.2 Å", "on_the_relaxed_bare_face": "each element's outermost atom lies at a depth of 0.0 Å for Ir and 0.0 Å for Nb", "note": "The lattice lengths are the unstrained crystal's, and the bare levels the strained film's.", "bare_work_function_eV": 5.26}, "fit": "1 cell of NbIr₃(111) on 4 of Cr₂AlC(0001), with [01-1] along [11-20], in 27.6 Å² and 56 atoms; the film is strained by +2.7% and +2.7% in the plane and −1.0% along its normal", "values": {"work_of_separation_J_per_m2": 6.31, "shortest_distance_across_A": 2.61, "contact_potential_eV": 0.54}, "standard_errors": {}, "definitions": {"work_of_separation_J_per_m2": "The energy to part the interface into two relaxed slabs, with the film still strained.", "shortest_distance_across_A": "The shortest distance between an atom of the substrate and one of the film.", "contact_potential_eV": "The film's work function less the substrate's, on the bare faces that join."}, "search": ["the learned potential PET-MAD, with D3's dispersion, relaxed 32 placings of 2 pairs of endings, and has a work of separation of 6.47 J/m² for this one", "Cr₂AlC ends, before relaxing and in one cell of its face, in Cr, C at 1.1 Å, Cr at 2.1 Å", "NbIr₃ ends, before relaxing and in one cell of its face, in NbIr₃, NbIr₃ at 2.2 Å"], "other_endings": ["in the same DFT with Cr₂AlC ending in Al, Cr at 2.1 Å, which ranks 0.56 J/m² behind: contact potential +0.77 eV and work of separation 5.72 J/m², with a bare work function of 4.49 eV for Cr₂AlC and Ir–Al nearest across (its joined cell's furthest atom, of Nb, moved 0.21 Å)"], "bonding": "shortest distance across 2.61 Å (Ir–Cr, the film's atom first); contacts within 1.17 times their covalent radii and 0.7 Å of both atoms' shortest: Ir–Cr 32.6 per nm² at 2.61–2.67 Å, Nb–Cr 10.9 per nm² at 2.76 Å", "structure": {"cell_A": [[5.648, 0.0, 0.0], [-2.824, 4.892, 0.0], [0.0, 0.0, 38.4]], "symbols": "Al Cr C Cr Al Cr C Cr Al Cr C Cr Al Cr C Cr Al Cr C Cr Al Cr C Cr Al Cr C Cr Al Cr C Cr Nb Ir Ir Ir Nb Ir Ir Ir Nb Ir Ir Ir Nb Ir Ir Ir Nb Ir Ir Ir Nb Ir Ir Ir", "substrate_atoms": 32, "positions_from_the_learned_potential_A": [[-0.0, 1.64, 7.3], [1.41, 0.82, 9.47], [-0.0, 0.0, 10.53], [0.0, 1.63, 11.61], [1.41, 0.82, 13.7], [0.01, 1.62, 15.82], [-2.82, 4.89, 16.89], [1.41, 0.81, 18.03], [-1.42, 4.08, 7.3], [-0.0, 3.26, 9.47], [-1.41, 2.45, 10.53], [-1.41, 4.08, 11.61], [-0.0, 3.26, 13.71], [-1.41, 4.09, 15.82], [4.24, 2.44, 16.85], [-0.01, 3.25, 17.95], [2.82, 1.64, 7.3], [4.24, 0.82, 9.47], [2.82, 0.0, 10.53], [2.83, 1.63, 11.61], [4.23, 0.81, 13.71], [2.81, 1.62, 15.82], [-0.0, 4.89, 16.89], [4.24, 0.83, 17.95], [1.41, 4.08, 7.3], [2.82, 3.26, 9.47], [1.41, 2.45, 10.53], [1.41, 4.08, 11.61], [2.82, 3.26, 13.71], [1.41, 4.07, 15.83], [1.41, 2.44, 16.89], [2.84, 3.25, 17.95], [4.23, 2.44, 31.1], [1.41, 2.39, 31.1], [0.04, 0.02, 31.1], [2.78, 0.02, 31.1], [1.4, 0.81, 29.0], [4.23, 0.82, 28.96], [-0.01, 3.25, 28.96], [2.82, 3.25, 28.96], [1.41, 4.07, 26.72], [-1.42, 4.07, 26.72], [2.82, 1.63, 26.72], [-0.01, 1.63, 26.72], [4.23, 2.45, 24.55], [1.41, 2.44, 24.51], [2.82, 4.89, 24.51], [-0.01, 4.89, 24.51], [1.4, 0.81, 22.25], [4.23, 0.81, 22.3], [-0.01, 3.26, 22.3], [2.82, 3.26, 22.3], [1.41, 4.07, 20.18], [-1.42, 4.05, 20.05], [2.84, 1.64, 20.05], [-0.02, 1.64, 20.05]], "relaxed_positions_A": [[-0.0, 1.64, 7.3], [1.41, 0.82, 9.47], [-0.0, 0.0, 10.53], [0.0, 1.63, 11.61], [1.41, 0.82, 13.69], [0.03, 1.61, 15.8], [-2.83, 4.89, 16.87], [1.41, 0.82, 17.98], [-1.42, 4.08, 7.3], [-0.0, 3.26, 9.47], [-1.41, 2.45, 10.53], [-1.41, 4.08, 11.61], [0.01, 3.27, 13.69], [-1.41, 4.11, 15.8], [4.24, 2.45, 16.8], [-0.03, 3.24, 17.9], [2.82, 1.64, 7.3], [4.24, 0.82, 9.47], [2.82, 0.0, 10.53], [2.83, 1.63, 11.61], [4.24, 0.81, 13.69], [2.8, 1.61, 15.8], [0.01, 4.89, 16.87], [4.24, 0.85, 17.9], [1.41, 4.08, 7.3], [2.82, 3.26, 9.47], [1.41, 2.45, 10.53], [1.41, 4.08, 11.61], [2.82, 3.27, 13.69], [1.41, 4.08, 15.82], [1.41, 2.46, 16.87], [2.86, 3.24, 17.9], [4.24, 2.45, 31.06], [1.42, 2.39, 31.06], [0.05, 0.02, 31.06], [2.78, 0.03, 31.06], [1.41, 0.81, 28.96], [4.24, 0.82, 28.92], [-0.0, 3.26, 28.92], [2.83, 3.26, 28.92], [1.41, 4.08, 26.68], [-1.41, 4.08, 26.68], [2.82, 1.63, 26.68], [0.0, 1.63, 26.68], [4.23, 2.45, 24.5], [1.41, 2.45, 24.47], [2.82, 4.89, 24.47], [0.0, 4.89, 24.47], [1.41, 0.82, 22.25], [4.24, 0.82, 22.25], [-0.0, 3.26, 22.25], [2.83, 3.26, 22.25], [1.41, 4.08, 20.1], [-1.41, 4.09, 20.03], [2.81, 1.63, 20.03], [0.01, 1.63, 20.03]], "largest_force_eV_per_A": 0.044}, "run_times": ["structure search with the learned potential PET-MAD and D3 (56 atoms): 73 s on 16 vCPUs (Intel Xeon).", "r²SCAN+rVV10 relaxation of a slab in our DFT code, 5 runs (24 to 56 atoms): 46 to 286 s each on 16 vCPUs (Intel Xeon).", "r²SCAN+rVV10 single point of a slab in our DFT code, 5 runs (24 to 56 atoms): 53 to 202 s each on 16 vCPUs (Intel Xeon)."]}